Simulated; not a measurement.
{"formula": "AgBiPdS3", "space_group": "P2_12_12_1", "property": "Bader charges", "method": {"name": "r²SCAN, with Bader's analysis of the density", "program": "our DFT code", "known_error": "In our tests on over 100 crystals, our DFT code's and VASP's mean charges of an element differed by 0.01 e in the median, and by about 0.3 e at most, in perchlorates, where our DFT code's match a calculation with all the electrons."}, "notes": ["Sites are numbered by element in the order of the structure's list, and are given only where an element's atoms differ by 0.05 e or more.", "A Bader charge is not an oxidation state: in a salt it's usually smaller, and in an alloy it also counts how the atoms share the space.", "Our own script averages the atoms' charges, and gives any maximum of the density on a bond between two like atoms of a non-metal or metalloid to those atoms.", "The values leave out spin–orbit coupling.", "The remaining notes are on the crystal's structure and ground state.", "r²SCAN puts Cu's and Ag's filled d levels too high, so such a compound's gap is typically 0.6 to 1.1 eV too narrow, and can close."], "caution": "The crystal's structure or ground state is in some doubt; see the notes after the results.", "structure": {"cell": {"a": 4.748, "b": 8.085, "c": 13.788}, "sites": [["Ag", "4a", 0.0416, 0.1647, 0.441], ["Bi", "4a", 0.0518, 0.1586, 0.1237], ["Pd", "4a", 0.0114, 0.6017, 0.7452], ["S", "4a", 0.1827, 0.1114, 0.9138], ["S", "4a", 0.2346, 0.3475, 0.7131], ["S", "4a", 0.1868, 0.5794, 0.9023]], "relaxed_in": "r²SCAN", "starting_structure": "a calculated one from the Open Quantum Materials Database"}, "values": {"mean_charges_e": {"Ag": 0.44, "Bi": 1.27, "Pd": 0.32, "S": -0.68}, "charges_of_unlike_sites_e": {"S1": -0.75, "S2": -0.6, "S3": -0.68}, "mean_basin_volumes_Å3": {"Ag": 20.0, "Bi": 24.1, "Pd": 18.9, "S": 23.1}}, "ground_state": {"method": "r²SCAN", "program": "our DFT code", "energy_above_hull_meV_per_atom": 13, "magnetic_order": "none"}, "notes_on_the_results": {"notes": ["The remaining notes are on the crystal's structure and ground state.", "The crystal's relaxation moved far from the starting structure.", "The ground state's band edges weren't searched for again with spin–orbit coupling, so its gap with that may be too wide."]}, "run_times": {"this_property": ["Our DFT code, r²SCAN single point with Bader charges (24 atoms, 72 k-points): 27 s on 16 vCPUs (AMD EPYC)."]}}